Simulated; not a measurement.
{"formula": "MgTaZn2", "space_group": "P4/mmm", "property": "Bader charges", "method": {"name": "r²SCAN, with Bader's analysis of the density", "program": "our DFT code", "known_error": "In our tests on over 100 crystals, our DFT code's and VASP's mean charges of an element differed by 0.01 e in the median, and by about 0.3 e at most, in perchlorates, where our DFT code's match a calculation with all the electrons."}, "notes": ["A Bader charge is not an oxidation state: in a salt it's usually smaller, and in an alloy it also counts how the atoms share the space.", "Our own script averages the atoms' charges, and gives any maximum of the density on a bond between two like atoms of a non-metal or metalloid to those atoms.", "Electrons between the atoms, as in an electride, count as an atom's unless the density has a maximum there.", "The values leave out spin–orbit coupling."], "values": {"mean_charges_e": {"Mg": 1.53, "Ta": 0.54, "Zn": -1.04}, "mean_basin_volumes_Å3": {"Mg": 6.0, "Ta": 17.2, "Zn": 20.6}}, "structure": {"cell": {"a": 2.93, "c": 7.511}, "sites": [["Mg", "1a", 0, 0, 0], ["Ta", "1b", 0, 0, 0.5], ["Zn", "2h", 0.5, 0.5, 0.2504]], "relaxed_in": "r²SCAN", "starting_structure": "a calculated one from the Alexandria database"}, "ground_state": {"method": "r²SCAN", "program": "our DFT code", "energy_above_hull_meV_per_atom": 95, "magnetic_order": "none"}, "run_times": {"this_property": ["Our DFT code, r²SCAN single point with Bader charges (4 atoms, 3,072 k-points): 26 s on 4 vCPUs (Intel Xeon)."]}}